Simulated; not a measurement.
{"formula": "AgGaO2", "space_group": "R-3m", "property": "formation and cohesive energy", "units": {"formation energy": "eV per atom", "cohesive energy": "eV per atom"}, "notes": ["These energies are for 0 K, without zero-point motion, and without spin–orbit coupling unless their method names it.", "The starting structure is a calculated one from the Open Quantum Materials Database, with 4 atoms in the primitive cell.", "A method without structure_from relaxed the crystal itself. Its time sums all of its runs on this crystal, with any search of magnetic orders. A method with structure_from starts from that ground state, whose runs its time leaves out, and so does one with relaxed_again_from, which then relaxes the crystal by its own method. Runs on elements and free atoms, which many crystals share, are mostly left out too. Machines differ, so like runs' times can differ severalfold. K-points are counted before symmetry."], "calculated": {"the local density approximation": [{"method": "LDA", "program": "our DFT code", "notes": ["Its PAW files were made for PBE, and in tests two programs' LDA formation energies typically differed by 0.01 eV per atom, and by 0.02 in oxides."], "values": {"formation energy": -1.501}, "vCPU_hours": 0.057, "longest_run": "Our DFT code, LDA single point (8 atoms, 196 k-points, spin-polarised, light settings): 9 s on 4 vCPUs (Intel Xeon)"}], "GGAs": [{"method": "BLYP", "program": "our DFT code", "values": {"formation energy": -1.247}, "vCPU_hours": 0.058, "longest_run": "Our DFT code, BLYP single point (8 atoms, 128 k-points, spin-polarised, light settings): 8 s on 4 vCPUs (Intel Xeon)"}, {"method": "PBE", "program": "our DFT code", "values": {"formation energy": -1.218}, "vCPU_hours": 0.048, "longest_run": "Our DFT code, PBE single point (8 atoms, 128 k-points, spin-polarised, light settings): 8 s on 4 vCPUs (Intel Xeon)"}, {"method": "PBEsol", "program": "our DFT code", "values": {"formation energy": -1.296}, "vCPU_hours": 0.053, "longest_run": "Our DFT code, PBEsol single point (8 atoms, 196 k-points, spin-polarised, light settings): 9 s on 4 vCPUs (Intel Xeon)"}, {"method": "revPBE", "program": "our DFT code", "values": {"formation energy": -1.097}, "vCPU_hours": 0.049, "longest_run": "Our DFT code, revPBE single point (8 atoms, 128 k-points, spin-polarised, light settings): 9 s on 4 vCPUs (Intel Xeon)"}, {"method": "RPBE", "program": "our DFT code", "values": {"formation energy": -1.089}, "vCPU_hours": 0.052, "longest_run": "Our DFT code, RPBE relaxation (4 atoms, 400 k-points, 6 steps): 8 s on 4 vCPUs (Intel Xeon)"}], "GGAs with dispersion forces": [{"method": "BEEF-vdW", "program": "VASP 6.6.1", "values": {"formation energy": -1.22}}, {"method": "optB86b-vdW", "program": "VASP 6.6.1", "values": {"formation energy": -1.353}}, {"method": "optB88-vdW", "program": "VASP 6.6.1", "values": {"formation energy": -1.395}}, {"method": "PBE+D3", "program": "our DFT code", "values": {"formation energy": -1.261}, "vCPU_hours": 0.05, "longest_run": "Our DFT code, PBE+D3 single point with band energies (4 atoms, 400 k-points, bands at 267 k-points): 8 s on 4 vCPUs (Intel Xeon)"}, {"method": "rev-vdW-DF2", "program": "VASP 6.6.1", "values": {"formation energy": -1.339}}, {"method": "revPBE+D3", "program": "our DFT code", "values": {"formation energy": -1.185}, "vCPU_hours": 0.059, "longest_run": "Our DFT code, revPBE+D3 single point (8 atoms, 196 k-points, spin-polarised, light settings): 9 s on 4 vCPUs (Intel Xeon)"}, {"method": "rVV10", "program": "VASP 6.6.1", "values": {"formation energy": -1.349}}, {"method": "vdW-DF-cx", "program": "VASP 6.6.1", "values": {"formation energy": -1.317}}, {"method": "vdW-DF2", "program": "VASP 6.6.1", "values": {"formation energy": -1.361}}, {"method": "vdW-DF3-opt2", "program": "VASP 6.6.1", "values": {"formation energy": -1.366}}], "meta-GGAs": [{"method": "LAK", "program": "VASP 6.6.1", "values": {"formation energy": -1.497}}, {"method": "MS2", "program": "VASP 6.6.1", "values": {"formation energy": -1.252}}, {"method": "revTPSS", "program": "VASP 6.6.1", "notes": ["In our tests this functional took one or more elements, which it isn't run on, to energies that seem too low by over 0.1 eV per atom. A compound could do the same."], "values": {"formation energy": -1.235}}, {"method": "r²SCAN", "program": "our DFT code", "values": {"formation energy": -1.423, "cohesive energy": 4.27}, "vCPU_hours": 0.043, "longest_run": "Our DFT code, r²SCAN single point (8 atoms, 100 k-points, spin-polarised, light settings): 6 s on 4 vCPUs (Intel Xeon 6975P-C)"}, {"method": "r²SCAN", "program": "VASP 6.6.1", "values": {"formation energy": -1.414, "cohesive energy": 4.24}}, {"method": "r²SCAN+D3", "program": "our DFT code", "values": {"formation energy": -1.445}, "vCPU_hours": 0.054, "longest_run": "Our DFT code, r²SCAN+D3 single point with band energies (4 atoms, 256 k-points, bands at 150 k-points): 8 s on 4 vCPUs (Intel Xeon)"}, {"method": "r²SCAN+D4", "program": "our DFT code", "values": {"formation energy": -1.464}, "vCPU_hours": 0.06, "longest_run": "Our DFT code, r²SCAN+D4 relaxation (4 atoms, 256 k-points, 6 steps): 8 s on 4 vCPUs (Intel Xeon)"}, {"method": "r²SCAN+rVV10", "program": "our DFT code", "values": {"formation energy": -1.469, "cohesive energy": 4.44}, "vCPU_hours": 0.042, "longest_run": "Our DFT code, r²SCAN+rVV10 single point (8 atoms, 100 k-points, spin-polarised, light settings): 7 s on 4 vCPUs (Intel Xeon Platinum 8375C)"}, {"method": "SCAN", "program": "VASP 6.6.1", "values": {"formation energy": -1.398}}], "hybrid functionals": [{"method": "B3LYP", "program": "our DFT code", "values": {"formation energy": -1.344}, "vCPU_hours": 0.14, "longest_run": "Our DFT code, B3LYP single point (4 atoms, 432 k-points): 11 s on 16 vCPUs (Intel Xeon)"}, {"method": "HSE06", "program": "our DFT code", "values": {"formation energy": -1.283}, "vCPU_hours": 0.1, "longest_run": "Our DFT code, HSE06 relaxation (4 atoms, 100 k-points, 5 steps): 7 s on 16 vCPUs (AMD EPYC)"}, {"method": "HSE06+D3", "program": "our DFT code", "values": {"formation energy": -1.314}, "vCPU_hours": 0.14, "longest_run": "Our DFT code, HSE06+D3 relaxation (4 atoms, 100 k-points, 5 steps): 10 s on 16 vCPUs (Intel Xeon)"}, {"method": "HSEsol", "program": "our DFT code", "values": {"formation energy": -1.354}, "vCPU_hours": 0.18, "longest_run": "Our DFT code, HSEsol relaxation (4 atoms, 100 k-points, 5 steps): 19 s on 16 vCPUs (AMD EPYC)"}, {"method": "PBE0", "program": "our DFT code", "values": {"formation energy": -1.298}, "vCPU_hours": 0.13, "longest_run": "Our DFT code, PBE0 single point (4 atoms, 432 k-points): 9 s on 16 vCPUs (Intel Xeon)"}, {"method": "r²SCAN0", "program": "our DFT code", "values": {"formation energy": -1.443}, "vCPU_hours": 0.21, "longest_run": "Our DFT code, r²SCAN0 relaxation (4 atoms, 100 k-points, 5 steps): 28 s on 16 vCPUs (Intel Xeon)"}, {"method": "r²SCANh", "program": "our DFT code", "values": {"formation energy": -1.431}, "vCPU_hours": 0.13, "longest_run": "Our DFT code, r²SCAN single point with band energies (4 atoms, 256 k-points, bands at 150 k-points): 13 s on 4 vCPUs (AMD EPYC 7R43)"}]}, "without_a_value": [{"methods": ["AM05 in VASP"], "why": "It ran, and gave no value of this that we count. Its report says: Elemental O couldn't be calculated in AM05, so there is no formation energy."}, {"methods": ["OFR2 in VASP"], "why": "Our set-up doesn't run it."}]}